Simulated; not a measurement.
{"formula": "Hf4PtGa", "space_group": "P4/mcc", "property": "plasma frequency and Fermi velocity", "method": {"name": "r²SCAN", "program": "The DFT code and BoltzTraP2 26.3.1", "known_error": "In our tests on 28 metals, its plasma frequencies missed the measured ones by 13% in the median and were mostly too high, most of all in the magnets Fe and FeSn, at 1.7 and 2.6 times the measured."}, "notes": ["BoltzTraP2 interpolated the bands from 1440 irreducible k-points. The sums over the Fermi surface are at 300 K, without spin–orbit coupling. The plasma frequency is Drude's, unscreened. All electrons are taken to have one mean free path λ, which isn't calculated. Correlations that make electrons heavier are left out.", "These are the figures of the magnetic order that is given, and can change much with that order."], "caution": "The crystal's structure or ground state is in some doubt; see the notes after the results.", "structure": {"cell": {"a": 6.632, "c": 5.377}, "sites": [["Hf", "8m", 0.1564, 0.3405, 0], ["Pt", "2a", 0, 0, 0.25], ["Ga", "2c", 0.5, 0.5, 0.25]], "relaxed_in": "r²SCAN", "starting_structure": "a calculated one from the Alexandria database"}, "values": {"plasma_frequency_eV": 3.17, "rms_fermi_velocity_1e5_m_per_s": 2.75, "resistivity_times_mean_free_path_1e-16_ohm_m2": 15.0, "lowest_plasma_frequency_eV": 2.62, "highest_plasma_frequency_eV": 4.06, "resistivity_times_mean_free_path_along_best_axis_1e-16_ohm_m2": 10.0, "resistivity_times_mean_free_path_along_worst_axis_1e-16_ohm_m2": 20.0, "spin_polarisation_of_current_percent": 6}, "ground_state": {"method": "r²SCAN", "program": "dft", "energy_above_hull_meV_per_atom": 33, "magnetic_order": "ferromagnetic", "kind_of_order_is_decided_in_this_method": false}, "notes_on_the_results": {"notes": ["The plasma frequency is 2.62 eV in the ab plane and 4.06 along c, with a root mean square of 3.17.", "The resistivity times λ is 20.0 × 10⁻¹⁶ Ω m² in the ab plane and 10.0 along c, with a harmonic mean of 15.0.", "The mean plasma frequency is 2.31 eV for the majority spin and 2.17 eV for the minority spin, which add in squares. In these sums the two spins have 0.53 and 0.48 states per eV and atom, with root-mean-square velocities of 2.76 and 2.73 × 10⁵ m/s. With one relaxation time, the current's spin polarisation is 6%, in favour of the majority spin.", "The remaining notes are on the crystal's structure and ground state.", "DFT often gives a metal weak moments that the real one lacks, so this one's may not be real.", "The moments vanish in a run with spin–orbit coupling, so the magnetic order that is given may exist only without it."]}, "run_times": {"this_property": ["r²SCAN single point with band energies, 10 runs (12 atoms, 360 k-points, spin-polarised): from 59 s (bands at 100 k-points) to 2.2 min (bands at 320 k-points) on 16 vCPUs (Intel Xeon), summing to 14 min.", "BoltzTraP2, band interpolation and Boltzmann transport, 5 runs (12 atoms): from 5 s (18 bands, 42 irreducible k-points) to 21 s (19 bands, 1,440 irreducible k-points) on 4 vCPUs (Intel Xeon), summing to 46 s.", "Together these used 3.9 vCPU-hours."]}}